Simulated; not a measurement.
{"formula": "TlUTeO6", "space_group": "Imma", "property": "relaxed structure and formation energy", "method": {"name": "r²SCAN", "program": "dft", "known_error": "On compounds of Pa to Cm in our tests, with or without rVV10, it missed over 50 measured formation enthalpies by 0.07 to 0.08 eV per atom and 147 volumes by 2.2% on average. Its competing phases and elements may have used any of our builds. Put on one zero, their energies agreed within 0.13 meV per atom in nine of ten, but about one magnetic run in fifty ended in another state."}, "notes": ["The values with spin–orbit coupling rest on a further run, with no atom moved and the spins started along c. All the others leave it out. With Pa to Cm we haven't tested the coupling's effect on the formation energy against measurement, and it can differ much between functionals and between programs.", "The hull is built from a list of measured and predicted phases of these elements, in the same method. Most of those were relaxed by a learned potential and then loosely by DFT, which in a few left the potential's cell as it was.", "In our tests the cohesive energies of Th to Cm missed by up to 1 eV per atom.", "Without spin–orbit coupling, which lowers free atoms of Tl, Pb, Bi and Po, the cohesive energy is too high.", "A label such as O1 counts that element's sites, in the structure's order.", "The formation energy is relative to hcp Tl, α-U, trigonal Te and O₂ molecules.", "Our list of phases has no other structure of this formula, so none was compared.", "A partly filled 5f shell has several states in r²SCAN, and a calculation can end in one that is up to 0.1 eV per atom above the lowest, with another gap and another ranking of the magnetic orders.", "The moments on uranium are the spins alone, without the orbital moment, which opposes the spin and is usually as large or larger. The real moments on uranium, and their order, may be quite different, or they may vanish.", "Uranium has no stable isotope, so this crystal is radioactive.", "With spin–orbit coupling a gap in r²SCAN is usually too narrow, so it needn't be nearer the real one than the gap without.", "r²SCAN can choose the wrong magnetic order, or give one to a crystal that really has none."], "values": {"formation_energy_eV_per_atom": -2.012, "energy_above_hull_meV_per_atom": 31, "cohesive_energy_eV_per_atom": 5.0, "band_gap_eV": 0.82, "gap_is_direct": true, "least_direct_gap_eV": 0.82, "density_g_per_cm3": 7.05, "volume_Å3_per_atom": 17.42, "magnetic_order": "antiferromagnetic", "kind_of_order_is_decided_in_this_method": true, "net_moment_μB_per_formula_unit": 0.0, "formation_energy_with_spin_orbit_eV_per_atom": -2.0, "band_gap_with_spin_orbit_eV": 0.71, "dimensions_of_bonding": 3, "is_polar": false, "nearest_neighbours_Å": {"Te–O": 1.91, "U–O": 2.1, "Tl–O": 2.75}, "neighbours": {"Tl": "5 O (1 at 2.75 and 4 at 3.29 Å) [4 more O at 3.44 Å]", "U": "6 O (2 at 2.10 and 4 at 2.16 Å) [UO₆ octahedron]", "Te": "6 O (4 at 1.91 and 2 at 1.95 Å) [TeO₆ octahedron, angles 86 to 94°]", "O1": "2 Te at 1.95 Å (142° apart) and 1 Tl at 2.75 Å", "O2": "2 U at 2.10 Å (139° apart)", "O3": "1 Te at 1.91 Å, 1 U at 2.16 Å and 1 Tl at 3.29 Å"}, "shortest_distances_of_other_pairs_Å": {"U–U": 3.93}, "lowest_mixture_of_other_formulas": [{"formula": "Tl2U3O8(TeO3)2", "space_group": "P-1", "share_of_atoms": 0.778, "formation_energy_eV_per_atom": -2.346, "structure_is_by_analogy": true}, {"formula": "TlTe2O6", "space_group": "C2/m", "share_of_atoms": 0.111, "formation_energy_eV_per_atom": -1.019, "structure_is_by_analogy": true}, {"formula": "Tl2TeO6", "space_group": "P321", "share_of_atoms": 0.111, "formation_energy_eV_per_atom": -0.948, "structure_is_from": "the Materials Project"}], "energy_above_that_mixture_meV_per_atom": 31}, "structure": {"cell": {"a": 7.381, "b": 7.855, "c": 10.816}, "sites": [["Tl", "4e", 0, 0.25, 0.5631], ["U", "4a", 0, 0, 0], ["Te", "4c", 0.25, 0.25, 0.25], ["O", "4e", 0, 0.25, 0.3092], ["O", "4e", 0, 0.25, 0.9323], ["O", "16j", 0.2071, 0.078, 0.1292]], "relaxed_in": "r²SCAN", "before_relaxation": {"source": "a calculated one from the Alexandria database", "space_group": "Imma", "cell": {"a": 7.653, "b": 7.974, "c": 10.946}, "sites": [["Tl", "4e", 0, 0.25, 0.5587], ["U", "4a", 0, 0, 0], ["Te", "4c", 0.25, 0.25, 0.25], ["O", "4e", 0, 0.25, 0.3109], ["O", "4e", 0, 0.25, 0.936], ["O", "16j", 0.1973, 0.0704, 0.1204]]}}, "notes_on_the_results": {"notes": ["DFT reaches this structure both by itself and after a learned potential has taken the relaxation's first steps. No distortion of lower symmetry was looked for, except any that an order of spins or orbitals brings, so the crystal may be unstable against one.", "Through its 5 O, Tl shares faces with 2 Te, and corners with 4 U. Through its 6 O, U shares corners with 4 Tl, 2 U (U–O–U 139°) and 4 Te. Through its 6 O, Te shares faces with 2 Tl, and corners with 4 U and 2 Te (Te–O–Te 142°).", "The band gap is direct, at the zone-boundary point k = (0, 0, 1). The valence bands are as high at Γ, to within 0.01 eV. r²SCAN puts the filled 5f levels of uranium too high and the empty ones too low, so the real gap may be much wider than r²SCAN's, as it was by 1.5 to 2 eV in our tests of three dioxides. Here k is in the reciprocal axes of the conventional cell.", "Spin–orbit coupling changes the gap by at most a third, and on average narrows the direct gaps by under a third of the least one, so the bands are taken not to be inverted by it."]}, "run_times": {"relaxation_and_ground_state": ["The learned potential PET-OMat, first guess at the structure, which DFT may not use (18 atoms): 9 s on 4 vCPUs (AMD EPYC).", "r²SCAN single point, 9 runs (18 atoms): from 15 s (72 k-points, light settings) to 36 s (3×3×3 k-mesh, spin-polarised) on 4 vCPUs (Intel Xeon), summing to 4.3 min.", "r²SCAN single point, 10 runs (spin-polarised, light settings): from 14 s (18 atoms, 4×4×4 k-mesh) to 52 s (36 atoms, 32 k-points) on 16 vCPUs (Intel Xeon), summing to 4.6 min.", "r²SCAN relaxation, 14 runs: from 33 s (18 atoms, 5×5×5 k-mesh, spin-polarised, 2 steps) to 41 min (36 atoms, 72 k-points, spin-polarised, 18 steps) on 16 vCPUs, summing to 89 min.", "r²SCAN relaxation, 2 runs (18 atoms, 3×3×3 k-mesh): 63 s (4 steps) and 69 s (5 steps) on 4 vCPUs (Intel Xeon).", "r²SCAN single point (36 atoms, 36 k-points, spin-polarised, light settings): 2.8 min on 16 vCPUs (Intel Xeon).", "r²SCAN single point with band energies, 3 runs (18 atoms, spin-polarised): from 19 s (5×5×5 k-mesh, bands at 12 k-points) to 67 s (5×5×5 k-mesh, bands at 115 k-points) on 16 vCPUs (Intel Xeon), summing to 1.8 min.", "r²SCAN+SOC single point with band energies, 2 runs (18 atoms, 48 k-points): 58 s (with a search for the band edges over many further k-points) and 67 s (bands at 15 k-points) on 16 vCPUs (Intel Xeon).", "Together these used 27 vCPU-hours."]}}